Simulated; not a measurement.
{"formula": "TiCoP", "space_group": "Pnma", "property": "surface energy and work function", "of": {"face": "(0 0 1)", "termination": "Co, with P at 0.39 Å beneath it as cut"}, "method": {"name": "r²SCAN on a slab", "program": "dft", "known_error": "In our r²SCAN tests, work functions were 0.2 eV too low on average and up to 0.7 (37 faces of 16 crystals), and five elements' mean surface energies within 21% of measurement; compounds' are untested."}, "notes": ["The slab has no spin, so any moment that Co would take up at the face is left out.", "The surface stress is rough: in our test on one face of a metal, it went from 0.8 to 1.9 N/m with the mesh and the thickness.", "The slab is bare and stoichiometric. A learned potential (PET-OMat) chose its cut and starting positions, from which r²SCAN relaxed it. A reconstruction may have been missed, and no other thickness was tried."], "values": {"surface_energy_J_per_m2": 2.7, "work_function_eV": 4.19, "tensile_surface_stress_averaged_over_directions_N_per_m": 2.1, "outer_atoms_move_out_from_slab_middle_A": {"Co": -0.23}}, "structure": {"cell": {"a": 6, "b": 3.533, "c": 6.788}, "sites": [["Ti", "4c", 0.0234, 0.25, 0.179], ["Co", "4c", 0.1388, 0.25, 0.5626], ["P", "4c", 0.2678, 0.25, 0.8794]], "relaxed_in": "r²SCAN", "starting_structure": "a calculated one from the Materials Project", "slab": {"atoms": 24, "thickness_A": 13.6, "surface_cell": {"a": 3.53, "b": 6.0, "gamma": 90.0}}}, "ground_state": {"method": "r²SCAN", "program": "dft", "energy_above_hull_meV_per_atom": 0, "magnetic_order": "none"}, "notes_on_the_results": {"notes": ["The cut breaks 18.9 Co–P (2.23 Å), 18.9 Ti–Co (2.69 to 2.83 Å), 9.4 Co–Co (2.57 Å), 9.4 Ti–P (2.51 Å) and 9.4 Ti–Ti (3.02 Å) bonds per nm², for the two new faces together.", "Another cut of this face gives 2.83 J/m²."]}, "run_times": {"this_property": ["The learned potential PET-OMat, first guess at the structure, which DFT may not use (12 atoms): 20 s on 4 vCPUs (AMD EPYC).", "The learned potential PET-OMat, screening and relaxations of candidate slabs, 3 runs (at most 112 atoms): from 34 s (1 face) to 4.2 min (13 faces) on 16 vCPUs, summing to 5.7 min.", "r²SCAN relaxation in a fixed cell, 4 runs (cell with vacuum): from 29 s (24 atoms, 66 k-points, 5 steps) to 86 s (60 atoms, 24 k-points, 5 steps) on 16 vCPUs (AMD EPYC), summing to 3.4 min.", "r²SCAN single point, 7 runs: from 18 s (12 atoms, 1,408 k-points) to 83 s (60 atoms, 48 k-points, cell with vacuum) on 16 vCPUs (AMD EPYC), summing to 4.8 min.", "Together these used 3.7 vCPU-hours.", "These runs were for 4 cuts of its faces together."]}}